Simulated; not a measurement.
{"formula": "Ca2Zn2I", "space_group": "P6_3/mmc", "property": "electric field gradients and quadrupole couplings", "method": {"name": "r²SCAN+rVV10", "program": "dft", "known_error": "In our tests on 74 crystals, 83 quadrupole couplings of various elements lay typically 10% from the measured ones, and within 25% four times in five, though small ones can be far off."}, "notes": ["The gradients are for atoms at rest. Vzz is the tensor's principal value of largest size. A coupling is the size of eQVzz/h, for the isotope's tabulated quadrupole moment Q (Stone, IAEA, INDC(NDS)-0833, 2021).", "Spin–orbit coupling is left out, which can move the gradients at and beside I. In our tests it moved some heavy elements' by next to nothing, and Bi's in Bi₂Se₃ by over half."], "caution": "Some of these results are doubtful; see the notes after them.", "values": {"sites": {"Ca": {"Vzz_1e21_V_per_m2": 0.54, "asymmetry": 0.0, "isotope": "43Ca", "quadrupole_coupling_size_MHz": 0.536, "highest_NQR_line_MHz": 0.115}, "Zn": {"Vzz_1e21_V_per_m2": 3.64, "asymmetry": 0.0, "isotope": "67Zn", "quadrupole_coupling_size_MHz": 10.7, "highest_NQR_line_MHz": 3.22}, "I": {"Vzz_1e21_V_per_m2": 3.9, "asymmetry": 0.0, "Vzz_axis": "along c", "isotope": "127I", "quadrupole_coupling_size_MHz": 64.8, "highest_NQR_line_MHz": 19.4}}}, "structure": {"cell": {"a": 4.287, "c": 17.064}, "sites": [["Ca", "4e", 0, 0, 0.1123], ["Zn", "4f", "1/3", "2/3", 0.5022], ["I", "2c", "1/3", "2/3", 0.25]], "relaxed_in": "r²SCAN+rVV10", "starting_structure": "a guess, made by putting other elements into another crystal's structure, and relaxing or resizing it with learned potentials"}, "ground_state": {"method": "r²SCAN+rVV10", "program": "dft", "energy_above_hull_meV_per_atom": 0, "magnetic_order": "none"}, "notes_on_the_results": {"notes": ["By Löwdin's projections, I's p orbital along the axis of Vzz holds 1.79 electrons, and the two across it 1.83 each on average. These counts move charge from anions to cations, so they compare only between sites with like neighbours, and to about 0.03 electron. In our tests an imbalance of under 0.2 electron followed the gradient poorly.", "At Ca and Zn, a coarser mesh of k-points may change the gradient by up to a quarter, or by 0.04 × 10²¹ V/m² where it is small."]}, "run_times": {"this_property": ["r²SCAN+rVV10 single point with electric field gradients, 2 runs (10 atoms): 10 s (1,805 k-points) and 43 s (900 k-points) on 16 vCPUs.", "r²SCAN+rVV10 single point (10 atoms, 432 k-points): 15 s on 4 vCPUs (AMD EPYC).", "Together these used 15 vCPU-minutes."]}}